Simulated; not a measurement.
{"formula": "Mn2GaCr3Se8", "space_group": "R-3m", "property": "phonon spectrum", "method": {"name": "harmonic phonons by finite displacements in r²SCAN", "program": "The DFT code for the forces and phonopy 4.13 for the interpolation, with our own scripts for the force constants and sums", "known_error": "In our tests of r²SCAN on magnetic insulators, mostly with a U, the highest optical frequency at Γ, without any longitudinal shift, was typically 1% from the measured one and at worst 35% (17 crystals), and the entropy, which lacks the spins' part, up to 22% too low (4)."}, "notes": ["The force constants are from frozen waves at 4 distinct wavevectors, on a superlattice that is at least 15 Å across.", "The LO–TO splitting is from Born charges and ε∞ found by perturbation theory with PBEsol+U, on the crystal as relaxed in PBEsol+U, with a U of 2.8 eV on Cr and 3.9 eV on Mn, so the longitudinal modes and the highest frequency are less sure than the rest.", "The sums over the modes are given whether or not the crystal survives to each temperature, and leave out anharmonicity, thermal expansion and the spins' part.", "An instability between the calculated wavevectors could be missed, as could a weak one to a uniform strain.", "The Debye temperature is that of a Debye spectrum with the same mean frequency, and can lie far from the usual one, which rests on the sound waves.", "The dispersion's lines are in the reciprocal axes of the conventional cell, and run from Γ up to the wave that doubles the primitive cell. A point with * is interpolated, which is least sure for the lowest branches, and can make a real mode imaginary. At ζ = 0 the longitudinal modes have their shift for that direction.", "Wavevectors q are in the reciprocal axes of the conventional cell.", "The remaining notes are on the crystal's structure and ground state.", "r²SCAN can choose the wrong magnetic order, or give one to a crystal that really has none."], "caution": "The crystal's structure or ground state is in some doubt; see the notes after the results.", "structure": {"cell": {"a": 7.552, "c": 18.51}, "sites": [["Mn", "6c", 0, 0, 0.3757], ["Ga", "3a", 0, 0, 0], ["Cr", "9d", 0.5, 0, 0.5], ["Se", "6c", 0, 0, 0.2387], ["Se", "18h", 0.1536, 0.8464, 0.0881]], "relaxed_in": "r²SCAN", "starting_structure": "a calculated one, made by putting other elements into a structure from the Materials Project or the Crystallography Open Database and relaxing it with the learned potential PET-OMat"}, "values": {"has_imaginary_modes": false, "highest_frequency_cm-1": 284, "optical_frequencies_at_gamma_cm-1": [78, 78, 89, 91, 99, 99, 105, 105, 110, 128, 128, 130, 130, 139, 144, 144, 168, 171, 171, 175, 175, 182, 208, 218, 221, 221, 221, 231, 231, 232, 232, 232, 239, 255, 255, 274, 274, 278, 283], "frequencies_at_zone_boundary_cm-1": {"q = (0, 0, 3/2)": [45, 45, 65, 65, 83, 103, 103, 104, 108, 121, 121, 122, 133, 136, 136, 144, 144, 145, 145, 148, 162, 162, 167, 167, 173, 185, 218, 218, 225, 230, 230, 231, 231, 233, 235, 253, 253, 253, 263, 263, 266, 284], "q = (1/2, 0, 1/2)": [47, 47, 72, 74, 75, 95, 98, 99, 109, 117, 121, 122, 127, 133, 134, 141, 142, 147, 147, 147, 163, 164, 167, 175, 185, 190, 196, 215, 219, 222, 222, 232, 242, 243, 247, 248, 249, 255, 258, 266, 277, 281], "q = (0, 1/2, 1)": [61, 65, 67, 72, 95, 101, 105, 107, 110, 112, 119, 119, 125, 130, 141, 142, 144, 144, 147, 147, 159, 163, 168, 173, 179, 187, 198, 214, 220, 222, 225, 230, 243, 244, 245, 251, 254, 255, 257, 266, 267, 268]}, "dispersion_cm-1": {"(ζ, 0, 0)": {"ζ = 0": [0, 0, 0, 78, 80, 89, 91, 99, 100, 105, 105, 110, 128, 128, 130, 132, 139, 143, 143, 168, 171, 171, 175, 176, 182, 208, 218, 221, 221, 222, 231, 231, 231, 232, 232, 239, 255, 267, 274, 276, 278, 283], "ζ = 3/4*": [43, 57, 68, 76, 86, 88, 96, 105, 110, 110, 112, 126, 129, 137, 140, 142, 144, 147, 148, 149, 157, 163, 167, 172, 181, 187, 208, 219, 221, 225, 227, 232, 236, 240, 240, 246, 251, 260, 261, 265, 272, 277], "ζ = 3/2": [61, 65, 67, 72, 95, 101, 105, 107, 110, 112, 119, 119, 125, 130, 141, 142, 144, 144, 147, 147, 159, 163, 168, 173, 179, 187, 198, 214, 220, 222, 225, 230, 243, 244, 245, 251, 254, 255, 257, 266, 267, 268]}, "(ζ, ζ, 0)": {"ζ = 0": [0, 0, 0, 78, 80, 89, 91, 99, 100, 105, 105, 110, 128, 128, 130, 132, 139, 143, 143, 168, 171, 171, 175, 176, 182, 208, 218, 221, 221, 222, 231, 231, 231, 232, 232, 239, 255, 267, 274, 276, 278, 283], "ζ = 1/3*": [54, 70, 74, 74, 86, 91, 99, 101, 108, 110, 124, 125, 133, 134, 139, 139, 144, 146, 147, 148, 153, 161, 168, 175, 186, 187, 193, 216, 218, 223, 224, 229, 243, 244, 247, 247, 255, 256, 259, 267, 267, 271], "ζ = 1/2": [61, 65, 67, 72, 95, 101, 105, 107, 110, 112, 119, 119, 125, 130, 141, 142, 144, 144, 147, 147, 159, 163, 168, 173, 179, 187, 198, 214, 220, 222, 225, 230, 243, 244, 245, 251, 254, 255, 257, 266, 267, 268]}, "(0, 0, ζ)": {"ζ = 0": [0, 0, 0, 78, 78, 90, 91, 99, 99, 105, 105, 110, 128, 128, 130, 130, 139, 143, 143, 168, 171, 171, 175, 175, 189, 216, 221, 221, 221, 229, 231, 231, 231, 232, 232, 239, 255, 255, 274, 274, 282, 283], "ζ = 3/4*": [28, 28, 64, 73, 73, 87, 97, 102, 102, 111, 111, 114, 132, 132, 137, 137, 144, 144, 144, 158, 166, 166, 172, 172, 183, 196, 220, 220, 222, 230, 230, 232, 232, 232, 237, 245, 254, 254, 269, 269, 275, 283], "ζ = 3/2": [45, 45, 65, 65, 83, 103, 103, 104, 108, 121, 121, 122, 133, 136, 136, 144, 144, 145, 145, 148, 162, 162, 167, 167, 173, 185, 218, 218, 225, 230, 230, 231, 231, 233, 235, 253, 253, 253, 263, 263, 266, 284]}}, "density_of_states": {"bin_width_cm-1": 20, "percent_of_modes": [0, 1, 3, 6, 7, 10, 10, 13, 8, 5, 4, 11, 12, 9, 0]}, "mean_frequency_cm-1": 169, "mean_frequency_by_element_cm-1": {"Mn": 167, "Ga": 138, "Cr": 223, "Se": 154}, "debye_temperature_of_the_mean_frequency_K": 325, "widest_gap_cm-1": 0, "zero_point_energy_meV_per_atom": 31.5, "vibrational_free_energy_meV_per_atom": {"50 K": 31, "100 K": 27, "200 K": 9, "298 K": -20, "600 K": -153, "1000 K": -388}, "vibrational_entropy_J_per_K_mol_atoms": {"50 K": 3.1, "100 K": 10.8, "200 K": 24.0, "298 K": 33.1, "600 K": 49.9, "1000 K": 62.6}, "isochoric_heat_capacity_J_per_K_mol_atoms": {"50 K": 6.7, "100 K": 15.6, "200 K": 21.8, "298 K": 23.4, "600 K": 24.6, "1000 K": 24.8}, "isochoric_specific_heat_at_298_K_J_per_g_K": 0.339, "mean_on_site_force_constant_N_per_m": {"Mn": 103, "Ga": 90, "Cr": 165, "Se": 126}, "rms_displacement_along_one_axis_at_298_K_Å": {"Mn": 0.097, "Ga": 0.105, "Cr": 0.084, "Se": 0.088}, "rms_displacement_along_one_axis_at_0_K_Å": {"Mn": 0.047, "Ga": 0.047, "Cr": 0.042, "Se": 0.041}, "rms_displacement_by_axis_at_298_K_Å": {"Mn": {"c": 0.098, "perpendicular to c": 0.097}, "Ga": {"c": 0.092, "perpendicular to c": 0.111}, "Cr": {"c": 0.084, "perpendicular to c": 0.083}, "Se": {"c": 0.088, "perpendicular to c": 0.088}}}, "ground_state": {"method": "r²SCAN", "program": "dft", "energy_above_hull_meV_per_atom": 32, "magnetic_order": "antiferromagnetic"}, "notes_on_the_results": {"notes": ["The optical frequencies at Γ are without the shift of the longitudinal modes, which takes none above the highest.", "The zone's boundary is listed only where a wave doubles the cell. The softest mode there has 69% of its kinetic energy on Se and 22% on Cr, and moves the atoms mostly perpendicular to c.", "The spectrum has no gap wider than 6 cm⁻¹.", "The forces are those of its calculated antiferromagnetic order at 0 K.", "The remaining notes are on the crystal's structure and ground state.", "Without a U, the gap in r²SCAN of a compound with moments on an open d shell can be several times too narrow."]}, "run_times": {"this_property": ["r²SCAN single point (28 atoms, 108 k-points, spin-polarised): 4 s on one H100 GPU.", "r²SCAN single point, 47 runs (spin-polarised): from 73 s (28 atoms, 108 k-points) to 3.7 min (56 atoms, 54 k-points) on 16 vCPUs (AMD EPYC), summing to 1.9 h.", "PBEsol+U single point, 6 runs (28 atoms, 25 k-points, spin-polarised): 21 to 62 s each on 4 vCPUs (AMD EPYC), summing to 3.5 min.", "PBEsol+U single point, 2 runs (28 atoms, spin-polarised): 18 s (64 k-points) and 20 s (128 k-points) on 16 vCPUs (AMD EPYC).", "PBEsol+U search for the lowest filling of the orbitals (28 atoms, 4 k-points, spin-polarised, light settings): 15 s on 4 vCPUs (AMD EPYC).", "PBEsol+U relaxation (28 atoms, 32 k-points, spin-polarised, 5 steps): 21 s on 16 vCPUs (AMD EPYC).", "PBEsol+U single point with band energies, 2 runs (28 atoms, 64 k-points, spin-polarised): 13 s (bands at 3 k-points) and 43 s (bands at 39 k-points) on 16 vCPUs (AMD EPYC).", "PBEsol+U DFPT permittivity and Born charges with their ground state (28 atoms, 64 k-points, 128-point k-mesh for the density and further k-points of its own for the field's response, spin-polarised): 3.3 min on 32 vCPUs (Intel Xeon).", "phonopy, phonon spectrum and thermal properties from given force constants (14 atoms): 5 s on 4 vCPUs (AMD EPYC).", "phonopy, phonon density of states from given force constants (14 atoms): 3 s on 4 vCPUs (AMD EPYC).", "phonopy, phonon dispersion from given force constants (14 atoms): 2 s on 4 vCPUs (AMD EPYC).", "Together these used 34 vCPU-hours and 4 s of an H100."]}}